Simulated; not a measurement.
{"material": "amorphous Ba₀.₇Hf₀.₃O₀.₇₉N₀.₃₄ on 4H-SiC", "family": "amorphous insulators on GaN and silicon carbide", "design": {"channel": "4H-SiC", "host": "Ba", "guest": "Hf", "share": 0.3, "nitrogen": 0.3}, "what": "one periodic stack of amorphous Ba₀.₇Hf₀.₃O₀.₇₉N₀.₃₄ and 4H-SiC(0001), with two interfaces", "formula": "Ba30Hf13C120H24N18O41Si120", "method": "Quenched from the melt with the learned potential PET-MAD, and partly relaxed in r²SCAN with the channel's inner planes held. The barriers use this stack's line-up, HSE06 edges for the channel, and dielectric-dependent PBE0 edges for the vibrating glass. The channel is two mirrored halves, whose backs are capped with hydrogen and face each other across a gap.", "check_against_measurements": {"summary": "Barriers for holes were compared with 18 photoemission values from three groups, mostly of simple oxides on GaN. A change of insulator within one group's values was 0.63 eV off, against 1.03 eV for predicting no change, but among the metal oxides alone it was hardly better than predicting no change. Barriers for electrons failed the same check (1.6 eV off, no better than no change), and oxynitrides, the interface's own dipole and the other properties are unchecked.", "properties": {"barrier for holes": {"bar": "missed, with an error in a change of 0.63 eV, where 0.5 was allowed and predicting no change gives 1.03", "least_change_taken_as_resolved": "0.65 eV"}}, "failed": {"barrier for electrons": "an error in a change of 1.63 eV, against a bar of 0.50 and 1.60 for predicting no change"}}, "known_limit": "Against 12 measured cases on GaN and SiC, ten of this method's conduction edges were within about 0.8 eV, as often high as low. MgO's was about 3 eV too low, and that of an oxide of Al and Ti 1.5 eV too high. So a change in the barrier for electrons between insulators was no better than predicting none.", "caveats": ["By our own rule, a cell is partly crystallised if its cations' strongest Bragg peak is over half a perfect crystal's. Glassy ones have 0.15 to 0.4 of it, and some lie between.", "The hybrid's gaps of these glasses can miss those of real films by about 2 eV either way. Silica's is 9.9 eV against a measured 8.9 (Afanas'ev and Stesmans, 2000), and MgO's barriers on GaN are 2.3 eV for holes and 0.1 for electrons, against a measured 1.2 and 2.8 (Supardan and colleagues, 2019)."], "quench_ps": 13.8, "partly_crystallised": false, "strongest_bragg_peak_of_the_cations": 0.31, "barriers_ev": {"electrons": 0.271, "holes": -0.233}, "r2scan_gap_at_one_k_point_ev": 0.785, "largest_force_left_ev_angstrom": 0.064, "structure_from_learned_potential": {"lattice_angstrom": [[9.228, 5.328, 0.0], [-9.228, 5.328, 0.0], [0.0, 0.0, 53.411]], "sites_fractional": [["Si", 0.0044, 0.5026, 0.5151], ["Si", 0.1621, 0.8358, 0.515], ["Si", 0.9898, 0.9936, 0.5144], ["Si", 0.1728, 0.3404, 0.5194], ["Si", 0.3506, 0.6965, 0.5141], ["Si", 0.3347, 0.167, 0.5149], ["Si", 0.5082, 0.5118, 0.5162], ["Si", 0.6695, 0.8363, 0.5028], ["Si", 0.486, 0.9745, 0.5138], ["Si", 0.6625, 0.3295, 0.5155], ["Si", 0.8366, 0.6673, 0.5033], ["Si", 0.8233, 0.16, 0.5154], ["C", 0.1689, 0.6714, 0.5027], ["C", 0.3306, 0.9978, 0.5022], ["C", 0.1637, 0.1663, 0.5043], ["C", 0.3378, 0.5107, 0.5046], ["C", 0.5066, 0.8346, 0.4963], ["C", 0.5008, 0.3383, 0.503], ["C", 0.6693, 0.668, 0.4996], ["C", 0.835, 0.0045, 0.5002], ["C", 0.6573, 0.1591, 0.5034], ["C", 0.8331, 0.4971, 0.5019], ["C", 0.0006, 0.8364, 0.5002], ["C", 0.9984, 0.3311, 0.5043], ["Si", 0.1675, 0.667, 0.4668], ["Si", 0.3332, 1.0, 0.4667], ["Si", 0.1663, 0.1676, 0.4676], ["Si", 0.3329, 0.5011, 0.4678], ["Si", 0.4997, 0.8334, 0.4629], ["Si", 0.4991, 0.3336, 0.4671], ["Si", 0.6653, 0.6653, 0.4639], ["Si", 0.835, 0.003, 0.4649], ["Si", 0.6639, 0.1649, 0.4671], ["Si", 0.8334, 0.498, 0.4655], ["Si", 0.0022, 0.8355, 0.465], ["Si", 0.0007, 0.3331, 0.4677], ["C", 0.1667, 0.5, 0.4543], ["C", 0.3333, 0.8333, 0.4543], ["C", 0.1667, 1.0, 0.4543], ["C", 0.3333, 0.3333, 0.4543], ["C", 0.5, 0.6667, 0.4543], ["C", 0.5, 0.1667, 0.4543], ["C", 0.6667, 0.5, 0.4543], ["C", 0.8333, 0.8333, 0.4543], ["C", 0.6667, 1.0, 0.4543], ["C", 0.8333, 0.3333, 0.4543], ["C", 0.0, 0.6667, 0.4543], ["C", 0.0, 0.1667, 0.4543], ["Si", 0.1667, 0.5, 0.4188], ["Si", 0.3333, 0.8333, 0.4188], ["Si", 0.1667, 1.0, 0.4188], ["Si", 0.3333, 0.3333, 0.4188], ["Si", 0.5, 0.6667, 0.4188], ["Si", 0.5, 0.1667, 0.4188], ["Si", 0.6667, 0.5, 0.4188], ["Si", 0.8333, 0.8333, 0.4188], ["Si", 0.6667, 1.0, 0.4188], ["Si", 0.8333, 0.3333, 0.4188], ["Si", 0.0, 0.6667, 0.4188], ["Si", 0.0, 0.1667, 0.4188], ["C", 0.1667, 0.6667, 0.407], ["C", 0.3333, 0.0, 0.407], ["C", 0.1667, 0.1667, 0.407], ["C", 0.3333, 0.5, 0.407], ["C", 0.5, 0.8333, 0.407], ["C", 0.5, 0.3333, 0.407], ["C", 0.6667, 0.6667, 0.407], ["C", 0.8333, 0.0, 0.407], ["C", 0.6667, 0.1667, 0.407], ["C", 0.8333, 0.5, 0.407], ["C", 0.0, 0.8333, 0.407], ["C", 0.0, 0.3333, 0.407], ["Si", 0.1667, 0.6667, 0.3717], ["Si", 0.3333, 0.0, 0.3717], ["Si", 0.1667, 0.1667, 0.3717], ["Si", 0.3333, 0.5, 0.3717], ["Si", 0.5, 0.8333, 0.3717], ["Si", 0.5, 0.3333, 0.3717], ["Si", 0.6667, 0.6667, 0.3717], ["Si", 0.8333, 0.0, 0.3717], ["Si", 0.6667, 0.1667, 0.3717], ["Si", 0.8333, 0.5, 0.3717], ["Si", 0.0, 0.8333, 0.3717], ["Si", 0.0, 0.3333, 0.3717], ["C", 1.0, 0.5, 0.36], ["C", 0.1667, 0.8333, 0.36], ["C", 0.0, 0.0, 0.36], ["C", 0.1667, 0.3333, 0.36], ["C", 0.3333, 0.6667, 0.36], ["C", 0.3333, 0.1667, 0.36], ["C", 0.5, 0.5, 0.36], ["C", 0.6667, 0.8333, 0.36], ["C", 0.5, 1.0, 0.36], ["C", 0.6667, 0.3333, 0.36], ["C", 0.8333, 0.6667, 0.36], ["C", 0.8333, 0.1667, 0.36], ["Si", 1.0, 0.5, 0.3245], ["Si", 0.1667, 0.8333, 0.3245], ["Si", 0.0, 0.0, 0.3245], ["Si", 0.1667, 0.3333, 0.3245], ["Si", 0.3333, 0.6667, 0.3245], ["Si", 0.3333, 0.1667, 0.3245], ["Si", 0.5, 0.5, 0.3245], ["Si", 0.6667, 0.8333, 0.3245], ["Si", 0.5, 1.0, 0.3245], ["Si", 0.6667, 0.3333, 0.3245], ["Si", 0.8333, 0.6667, 0.3245], ["Si", 0.8333, 0.1667, 0.3245], ["C", 0.1667, 0.6667, 0.3127], ["C", 0.3333, 0.0, 0.3127], ["C", 0.1667, 0.1667, 0.3127], ["C", 0.3333, 0.5, 0.3127], ["C", 0.5, 0.8333, 0.3127], ["C", 0.5, 0.3333, 0.3127], ["C", 0.6667, 0.6667, 0.3127], ["C", 0.8333, 0.0, 0.3127], ["C", 0.6667, 0.1667, 0.3127], ["C", 0.8333, 0.5, 0.3127], ["C", 0.0, 0.8333, 0.3127], ["C", 0.0, 0.3333, 0.3127], ["H", 0.1667, 0.6667, 0.2927], ["H", 0.3333, 0.0, 0.2927], ["H", 0.1667, 0.1667, 0.2927], ["H", 0.3333, 0.5, 0.2927], ["H", 0.5, 0.8333, 0.2927], ["H", 0.5, 0.3333, 0.2927], ["H", 0.6667, 0.6667, 0.2927], ["H", 0.8333, 0.0, 0.2927], ["H", 0.6667, 0.1667, 0.2927], ["H", 0.8333, 0.5, 0.2927], ["H", 0.0, 0.8333, 0.2927], ["H", 0.0, 0.3333, 0.2927], ["Si", 0.0038, 0.5026, 0.9994], ["Si", 0.1679, 0.8323, 0.9964], ["Si", 0.0028, 0.0012, 0.9991], ["Si", 0.1729, 0.3342, 0.9994], ["Si", 0.3379, 0.6697, 0.9975], ["Si", 0.3336, 0.1696, 0.9999], ["Si", 0.501, 0.5016, 0.0062], ["Si", 0.6732, 0.8424, 0.9996], ["Si", 0.5023, 0.001, 0.0085], ["Si", 0.6672, 0.3358, 0.9985], ["Si", 0.8381, 0.6682, 0.9978], ["Si", 0.8383, 0.1702, 0.9985], ["C", 0.1718, 0.6692, 0.0106], ["C", 0.3342, 0.0019, 0.0114], ["C", 0.1683, 0.1666, 0.012], ["C", 0.3356, 0.5041, 0.0121], ["C", 0.5029, 0.8332, 0.012], ["C", 0.5017, 0.3343, 0.0121], ["C", 0.6705, 0.6709, 0.0108], ["C", 0.8376, 0.0039, 0.0117], ["C", 0.6703, 0.1706, 0.0116], ["C", 0.8341, 0.5007, 0.0108], ["C", 0.0021, 0.8336, 0.0108], ["C", 0.0043, 0.3357, 0.0115], ["Si", 0.1673, 0.6671, 0.0462], ["Si", 0.3316, 0.9996, 0.0475], ["Si", 0.1662, 0.1663, 0.047], ["Si", 0.3323, 0.5006, 0.0476], ["Si", 0.5001, 0.8322, 0.0478], ["Si", 0.5002, 0.3331, 0.0477], ["Si", 0.6686, 0.6682, 0.0473], ["Si", 0.8348, 0.0011, 0.0469], ["Si", 0.6688, 0.1686, 0.0476], ["Si", 0.834, 0.5007, 0.0465], ["Si", 0.0004, 0.8327, 0.0463], ["Si", 0.0008, 0.3335, 0.0466], ["C", 0.1667, 0.5, 0.0588], ["C", 0.3333, 0.8333, 0.0588], ["C", 0.1667, 1.0, 0.0588], ["C", 0.3333, 0.3333, 0.0588], ["C", 0.5, 0.6667, 0.0588], ["C", 0.5, 0.1667, 0.0588], ["C", 0.6667, 0.5, 0.0588], ["C", 0.8333, 0.8333, 0.0588], ["C", 0.6667, 1.0, 0.0588], ["C", 0.8333, 0.3333, 0.0588], ["C", 0.0, 0.6667, 0.0588], ["C", 0.0, 0.1667, 0.0588], ["Si", 0.1667, 0.5, 0.0943], ["Si", 0.3333, 0.8333, 0.0943], ["Si", 0.1667, 1.0, 0.0943], ["Si", 0.3333, 0.3333, 0.0943], ["Si", 0.5, 0.6667, 0.0943], ["Si", 0.5, 0.1667, 0.0943], ["Si", 0.6667, 0.5, 0.0943], ["Si", 0.8333, 0.8333, 0.0943], ["Si", 0.6667, 1.0, 0.0943], ["Si", 0.8333, 0.3333, 0.0943], ["Si", 0.0, 0.6667, 0.0943], ["Si", 0.0, 0.1667, 0.0943], ["C", 0.1667, 0.6667, 0.1061], ["C", 0.3333, 0.0, 0.1061], ["C", 0.1667, 0.1667, 0.1061], ["C", 0.3333, 0.5, 0.1061], ["C", 0.5, 0.8333, 0.1061], ["C", 0.5, 0.3333, 0.1061], ["C", 0.6667, 0.6667, 0.1061], ["C", 0.8333, 0.0, 0.1061], ["C", 0.6667, 0.1667, 0.1061], ["C", 0.8333, 0.5, 0.1061], ["C", 0.0, 0.8333, 0.1061], ["C", 0.0, 0.3333, 0.1061], ["Si", 0.1667, 0.6667, 0.1414], ["Si", 0.3333, 0.0, 0.1414], ["Si", 0.1667, 0.1667, 0.1414], ["Si", 0.3333, 0.5, 0.1414], ["Si", 0.5, 0.8333, 0.1414], ["Si", 0.5, 0.3333, 0.1414], ["Si", 0.6667, 0.6667, 0.1414], ["Si", 0.8333, 0.0, 0.1414], ["Si", 0.6667, 0.1667, 0.1414], ["Si", 0.8333, 0.5, 0.1414], ["Si", 0.0, 0.8333, 0.1414], ["Si", 0.0, 0.3333, 0.1414], ["C", 1.0, 0.5, 0.1531], ["C", 0.1667, 0.8333, 0.1531], ["C", 0.0, 0.0, 0.1531], ["C", 0.1667, 0.3333, 0.1531], ["C", 0.3333, 0.6667, 0.1531], ["C", 0.3333, 0.1667, 0.1531], ["C", 0.5, 0.5, 0.1531], ["C", 0.6667, 0.8333, 0.1531], ["C", 0.5, 1.0, 0.1531], ["C", 0.6667, 0.3333, 0.1531], ["C", 0.8333, 0.6667, 0.1531], ["C", 0.8333, 0.1667, 0.1531], ["Si", 1.0, 0.5, 0.1886], ["Si", 0.1667, 0.8333, 0.1886], ["Si", 0.0, 0.0, 0.1886], ["Si", 0.1667, 0.3333, 0.1886], ["Si", 0.3333, 0.6667, 0.1886], ["Si", 0.3333, 0.1667, 0.1886], ["Si", 0.5, 0.5, 0.1886], ["Si", 0.6667, 0.8333, 0.1886], ["Si", 0.5, 1.0, 0.1886], ["Si", 0.6667, 0.3333, 0.1886], ["Si", 0.8333, 0.6667, 0.1886], ["Si", 0.8333, 0.1667, 0.1886], ["C", 0.1667, 0.6667, 0.2004], ["C", 0.3333, 0.0, 0.2004], ["C", 0.1667, 0.1667, 0.2004], ["C", 0.3333, 0.5, 0.2004], ["C", 0.5, 0.8333, 0.2004], ["C", 0.5, 0.3333, 0.2004], ["C", 0.6667, 0.6667, 0.2004], ["C", 0.8333, 0.0, 0.2004], ["C", 0.6667, 0.1667, 0.2004], ["C", 0.8333, 0.5, 0.2004], ["C", 0.0, 0.8333, 0.2004], ["C", 0.0, 0.3333, 0.2004], ["H", 0.1667, 0.6667, 0.2204], ["H", 0.3333, 0.0, 0.2204], ["H", 0.1667, 0.1667, 0.2204], ["H", 0.3333, 0.5, 0.2204], ["H", 0.5, 0.8333, 0.2204], ["H", 0.5, 0.3333, 0.2204], ["H", 0.6667, 0.6667, 0.2204], ["H", 0.8333, 0.0, 0.2204], ["H", 0.6667, 0.1667, 0.2204], ["H", 0.8333, 0.5, 0.2204], ["H", 0.0, 0.8333, 0.2204], ["H", 0.0, 0.3333, 0.2204], ["Ba", 0.4646, 0.8928, 0.6197], ["O", 0.6604, 0.0445, 0.6703], ["O", 0.6798, 0.342, 0.5455], ["O", 0.1296, 0.8355, 0.5445], ["Hf", 0.8116, 0.9979, 0.9416], ["N", 0.6181, 0.6028, 0.8067], ["Hf", 0.3549, 0.6365, 0.7329], ["Ba", 0.8941, 0.6885, 0.8107], ["O", 0.6477, 0.3229, 0.9686], ["O", 0.9977, 0.5131, 0.5452], ["O", 0.4272, 0.2401, 0.7966], ["O", 0.0536, 0.448, 0.9195], ["Ba", 0.704, 0.5723, 0.6984], ["N", 0.8355, 0.1741, 0.967], ["Ba", 0.6481, 0.1684, 0.7157], ["N", 0.4976, 0.7768, 0.841], ["Ba", 0.0413, 0.1648, 0.7595], ["O", 0.0067, 0.5332, 0.6105], ["O", 0.0023, 0.0039, 0.9683], ["N", 0.4728, 0.828, 0.7149], ["Ba", 0.4087, 0.1782, 0.8868], ["N", 0.1756, 0.8425, 0.9654], ["O", 0.275, 0.9268, 0.603], ["Ba", 0.6545, 0.8372, 0.79], ["Hf", 0.2186, 0.1946, 0.9416], ["N", 0.4701, 0.404, 0.8535], ["Ba", 0.6012, 0.5994, 0.626], ["N", 0.4313, 0.3632, 0.5984], ["O", 0.514, 0.2985, 0.696], ["Ba", 0.9523, 0.3066, 0.5764], ["O", 0.6644, 0.7583, 0.6714], ["Ba", 0.2273, 0.6008, 0.8014], ["O", 0.0493, 0.6521, 0.7743], ["Ba", 0.7337, 0.9548, 0.8778], ["O", 0.0034, 0.4984, 0.9689], ["N", 0.1897, 0.352, 0.5515], ["Ba", 0.1345, 0.0515, 0.5755], ["O", 0.7746, 0.4405, 0.7409], ["Ba", 0.8196, 0.225, 0.8228], ["O", 0.2944, 0.1708, 0.7427], ["Ba", 0.8335, 0.3634, 0.6466], ["O", 0.0177, 0.1757, 0.9277], ["Hf", 0.9674, 0.4774, 0.7535], ["Hf", 0.3892, 0.4717, 0.5722], ["Ba", 0.2372, 0.7118, 0.9272], ["O", 0.8835, 0.6073, 0.6659], ["O", 0.9614, 0.2117, 0.6231], ["Hf", 0.0951, 0.3627, 0.7057], ["O", 0.3639, 0.6775, 0.9678], ["O", 0.1306, 0.1899, 0.6943], ["Ba", 0.5329, 0.4354, 0.7662], ["O", 0.9336, 0.1893, 0.8601], ["O", 0.7749, 0.7453, 0.8549], ["Ba", 0.2268, 0.9882, 0.7833], ["O", 0.8232, 0.7545, 0.6004], ["O", 0.2438, 0.8335, 0.8196], ["N", 0.1941, 0.3417, 0.9681], ["N", 0.8327, 0.845, 0.9228], ["Ba", 0.9118, 0.0642, 0.6599], ["Ba", 0.0212, 0.7594, 0.626], ["Ba", 0.1377, 0.3371, 0.8854], ["O", 0.3025, 0.8873, 0.8774], ["Hf", 0.3264, 0.262, 0.7101], ["O", 0.6755, 0.8518, 0.9693], ["O", 0.7581, 0.4185, 0.821], ["Hf", 0.5454, 0.3134, 0.8276], ["O", 0.3399, 0.1745, 0.9698], ["Ba", 0.5622, 0.6093, 0.9443], ["O", 0.94, 0.9494, 0.5433], ["Ba", 0.1975, 0.4517, 0.6317], ["Ba", 0.8265, 0.6086, 0.5626], ["N", 0.5305, 0.1261, 0.843], ["O", 0.7951, 0.1214, 0.545], ["Ba", 0.2177, 0.7009, 0.5721], ["N", 0.3443, 0.4556, 0.717], ["Hf", 0.3994, 0.9053, 0.8453], ["O", 0.9921, 0.3572, 0.7802], ["O", 0.6597, 0.0097, 0.9219], ["Ba", 0.1349, 0.6881, 0.6862], ["Ba", 0.4862, 0.0569, 0.9499], ["O", 0.4163, 0.6504, 0.7678], ["O", 0.3419, 0.162, 0.545], ["Ba", 0.5026, 0.1906, 0.5793], ["Hf", 0.5734, 0.6228, 0.8422], ["N", 0.1813, 0.017, 0.9213], ["O", 0.0037, 0.6974, 0.9182], ["N", 0.0496, 0.4184, 0.6737], ["Hf", 0.5374, 0.8366, 0.6797], ["O", 0.3693, 0.3447, 0.9207], ["N", 0.5553, 0.5635, 0.5465], ["N", 0.4233, 0.8424, 0.5386], ["Ba", 0.8211, 0.4651, 0.9329], ["Ba", 0.6687, 0.8481, 0.5648], ["Hf", 0.0157, 0.8508, 0.9421], ["O", 0.8304, 0.6671, 0.9673], ["O", 0.3616, 0.7473, 0.6578], ["O", 0.9414, 0.947, 0.785], ["Hf", 0.025, 0.3346, 0.9511], ["Ba", 0.0214, 0.8348, 0.8803], ["N", 0.4288, 0.6513, 0.594], ["O", 0.915, 0.2504, 0.726], ["N", 0.1374, 0.5526, 0.7274]]}, "structure_after_r2scan": {"lattice_angstrom": [[9.228, 5.328, 0.0], [-9.228, 5.328, 0.0], [0.0, 0.0, 53.411]], "sites_fractional": [["Si", 0.0029, 0.5008, 0.5148], ["Si", 0.1614, 0.8337, 0.5148], ["Si", 0.9898, 0.993, 0.5145], ["Si", 0.1734, 0.34, 0.5192], ["Si", 0.3499, 0.694, 0.5137], ["Si", 0.3341, 0.1646, 0.5149], ["Si", 0.5067, 0.5094, 0.5162], ["Si", 0.6687, 0.8352, 0.5035], ["Si", 0.4859, 0.9736, 0.5135], ["Si", 0.6616, 0.3284, 0.5152], ["Si", 0.8359, 0.6671, 0.504], ["Si", 0.8224, 0.1589, 0.5153], ["C", 0.1682, 0.6694, 0.5025], ["C", 0.3302, 0.9963, 0.502], ["C", 0.1641, 0.1655, 0.5043], ["C", 0.3377, 0.5094, 0.5043], ["C", 0.5069, 0.8338, 0.4963], ["C", 0.4995, 0.3364, 0.503], ["C", 0.6686, 0.6669, 0.4996], ["C", 0.8342, 0.0032, 0.5003], ["C", 0.6573, 0.1589, 0.5031], ["C", 0.8325, 0.497, 0.5018], ["C", 1.0, 0.8353, 0.5002], ["C", 0.9983, 0.3301, 0.5043], ["Si", 0.1675, 0.6665, 0.4669], ["Si", 0.3333, 0.9997, 0.4667], ["Si", 0.1662, 0.1671, 0.4678], ["Si", 0.3329, 0.5009, 0.4678], ["Si", 0.5002, 0.8335, 0.463], ["Si", 0.4987, 0.3331, 0.4672], ["Si", 0.6653, 0.6654, 0.464], ["Si", 0.8345, 0.0024, 0.465], ["Si", 0.6634, 0.1646, 0.4671], ["Si", 0.8333, 0.4982, 0.4656], ["Si", 0.002, 0.835, 0.465], ["Si", 0.0006, 0.3328, 0.4678], ["C", 0.1667, 0.5, 0.4543], ["C", 0.3333, 0.8333, 0.4543], ["C", 0.1667, 1.0, 0.4543], ["C", 0.3333, 0.3333, 0.4543], ["C", 0.5, 0.6667, 0.4543], ["C", 0.5, 0.1667, 0.4543], ["C", 0.6667, 0.5, 0.4543], ["C", 0.8333, 0.8333, 0.4543], ["C", 0.6667, 1.0, 0.4543], ["C", 0.8333, 0.3333, 0.4543], ["C", 0.0, 0.6667, 0.4543], ["C", 0.0, 0.1667, 0.4543], ["Si", 0.1667, 0.5, 0.4188], ["Si", 0.3333, 0.8333, 0.4188], ["Si", 0.1667, 1.0, 0.4188], ["Si", 0.3333, 0.3333, 0.4188], ["Si", 0.5, 0.6667, 0.4188], ["Si", 0.5, 0.1667, 0.4188], ["Si", 0.6667, 0.5, 0.4188], ["Si", 0.8333, 0.8333, 0.4188], ["Si", 0.6667, 1.0, 0.4188], ["Si", 0.8333, 0.3333, 0.4188], ["Si", 0.0, 0.6667, 0.4188], ["Si", 0.0, 0.1667, 0.4188], ["C", 0.1667, 0.6667, 0.407], ["C", 0.3333, 0.0, 0.407], ["C", 0.1667, 0.1667, 0.407], ["C", 0.3333, 0.5, 0.407], ["C", 0.5, 0.8333, 0.407], ["C", 0.5, 0.3333, 0.407], ["C", 0.6667, 0.6667, 0.407], ["C", 0.8333, 0.0, 0.407], ["C", 0.6667, 0.1667, 0.407], ["C", 0.8333, 0.5, 0.407], ["C", 0.0, 0.8333, 0.407], ["C", 0.0, 0.3333, 0.407], ["Si", 0.1667, 0.6667, 0.3717], ["Si", 0.3333, 0.0, 0.3717], ["Si", 0.1667, 0.1667, 0.3717], ["Si", 0.3333, 0.5, 0.3717], ["Si", 0.5, 0.8333, 0.3717], ["Si", 0.5, 0.3333, 0.3717], ["Si", 0.6667, 0.6667, 0.3717], ["Si", 0.8333, 0.0, 0.3717], ["Si", 0.6667, 0.1667, 0.3717], ["Si", 0.8333, 0.5, 0.3717], ["Si", 0.0, 0.8333, 0.3717], ["Si", 0.0, 0.3333, 0.3717], ["C", 1.0, 0.5, 0.36], ["C", 0.1667, 0.8333, 0.36], ["C", 0.0, 0.0, 0.36], ["C", 0.1667, 0.3333, 0.36], ["C", 0.3333, 0.6667, 0.36], ["C", 0.3333, 0.1667, 0.36], ["C", 0.5, 0.5, 0.36], ["C", 0.6667, 0.8333, 0.36], ["C", 0.5, 1.0, 0.36], ["C", 0.6667, 0.3333, 0.36], ["C", 0.8333, 0.6667, 0.36], ["C", 0.8333, 0.1667, 0.36], ["Si", 1.0, 0.5, 0.3245], ["Si", 0.1667, 0.8333, 0.3245], ["Si", 0.0, 0.0, 0.3245], ["Si", 0.1667, 0.3333, 0.3245], ["Si", 0.3333, 0.6667, 0.3245], ["Si", 0.3333, 0.1667, 0.3245], ["Si", 0.5, 0.5, 0.3245], ["Si", 0.6667, 0.8333, 0.3245], ["Si", 0.5, 1.0, 0.3245], ["Si", 0.6667, 0.3333, 0.3245], ["Si", 0.8333, 0.6667, 0.3245], ["Si", 0.8333, 0.1667, 0.3245], ["C", 0.1667, 0.6667, 0.3127], ["C", 0.3333, 0.0, 0.3127], ["C", 0.1667, 0.1667, 0.3127], ["C", 0.3333, 0.5, 0.3127], ["C", 0.5, 0.8333, 0.3127], ["C", 0.5, 0.3333, 0.3127], ["C", 0.6667, 0.6667, 0.3127], ["C", 0.8333, 0.0, 0.3127], ["C", 0.6667, 0.1667, 0.3127], ["C", 0.8333, 0.5, 0.3127], ["C", 0.0, 0.8333, 0.3127], ["C", 0.0, 0.3333, 0.3127], ["H", 0.1667, 0.6667, 0.2927], ["H", 0.3333, 0.0, 0.2927], ["H", 0.1667, 0.1667, 0.2927], ["H", 0.3333, 0.5, 0.2927], ["H", 0.5, 0.8333, 0.2927], ["H", 0.5, 0.3333, 0.2927], ["H", 0.6667, 0.6667, 0.2927], ["H", 0.8333, 0.0, 0.2927], ["H", 0.6667, 0.1667, 0.2927], ["H", 0.8333, 0.5, 0.2927], ["H", 0.0, 0.8333, 0.2927], ["H", 0.0, 0.3333, 0.2927], ["Si", 0.0007, 0.4993, 0.9989], ["Si", 0.1638, 0.8281, 0.9965], ["Si", 0.9992, 0.998, 0.9991], ["Si", 0.1694, 0.3317, 0.9988], ["Si", 0.335, 0.6683, 0.9973], ["Si", 0.3301, 0.1671, 0.0], ["Si", 0.4981, 0.4988, 0.0075], ["Si", 0.6704, 0.8398, 0.9996], ["Si", 0.5015, 0.0003, 0.0086], ["Si", 0.6642, 0.3324, 0.9986], ["Si", 0.8344, 0.6644, 0.9979], ["Si", 0.8348, 0.1666, 0.9982], ["C", 0.1684, 0.6659, 0.0105], ["C", 0.3323, 0.9994, 0.0112], ["C", 0.1652, 0.1644, 0.0118], ["C", 0.3328, 0.5017, 0.0118], ["C", 0.5006, 0.8318, 0.012], ["C", 0.4988, 0.3319, 0.0122], ["C", 0.6674, 0.6681, 0.0108], ["C", 0.8349, 0.0013, 0.0117], ["C", 0.6689, 0.1691, 0.0119], ["C", 0.8321, 0.4982, 0.0108], ["C", 0.999, 0.8312, 0.0108], ["C", 0.0015, 0.3333, 0.0113], ["Si", 0.1666, 0.6663, 0.046], ["Si", 0.3313, 0.999, 0.0473], ["Si", 0.1654, 0.1658, 0.0468], ["Si", 0.3316, 0.5, 0.0475], ["Si", 0.4997, 0.8322, 0.0477], ["Si", 0.4998, 0.3327, 0.0478], ["Si", 0.6682, 0.6678, 0.0474], ["Si", 0.8344, 0.0009, 0.0467], ["Si", 0.6687, 0.1683, 0.0476], ["Si", 0.8338, 0.5001, 0.0463], ["Si", 0.9999, 0.8321, 0.0461], ["Si", 0.0004, 0.3328, 0.0464], ["C", 0.1667, 0.5, 0.0588], ["C", 0.3333, 0.8333, 0.0588], ["C", 0.1667, 1.0, 0.0588], ["C", 0.3333, 0.3333, 0.0588], ["C", 0.5, 0.6667, 0.0588], ["C", 0.5, 0.1667, 0.0588], ["C", 0.6667, 0.5, 0.0588], ["C", 0.8333, 0.8333, 0.0588], ["C", 0.6667, 1.0, 0.0588], ["C", 0.8333, 0.3333, 0.0588], ["C", 0.0, 0.6667, 0.0588], ["C", 0.0, 0.1667, 0.0588], ["Si", 0.1667, 0.5, 0.0943], ["Si", 0.3333, 0.8333, 0.0943], ["Si", 0.1667, 1.0, 0.0943], ["Si", 0.3333, 0.3333, 0.0943], ["Si", 0.5, 0.6667, 0.0943], ["Si", 0.5, 0.1667, 0.0943], ["Si", 0.6667, 0.5, 0.0943], ["Si", 0.8333, 0.8333, 0.0943], ["Si", 0.6667, 1.0, 0.0943], ["Si", 0.8333, 0.3333, 0.0943], ["Si", 0.0, 0.6667, 0.0943], ["Si", 0.0, 0.1667, 0.0943], ["C", 0.1667, 0.6667, 0.1061], ["C", 0.3333, 0.0, 0.1061], ["C", 0.1667, 0.1667, 0.1061], ["C", 0.3333, 0.5, 0.1061], ["C", 0.5, 0.8333, 0.1061], ["C", 0.5, 0.3333, 0.1061], ["C", 0.6667, 0.6667, 0.1061], ["C", 0.8333, 0.0, 0.1061], ["C", 0.6667, 0.1667, 0.1061], ["C", 0.8333, 0.5, 0.1061], ["C", 0.0, 0.8333, 0.1061], ["C", 0.0, 0.3333, 0.1061], ["Si", 0.1667, 0.6667, 0.1414], ["Si", 0.3333, 0.0, 0.1414], ["Si", 0.1667, 0.1667, 0.1414], ["Si", 0.3333, 0.5, 0.1414], ["Si", 0.5, 0.8333, 0.1414], ["Si", 0.5, 0.3333, 0.1414], ["Si", 0.6667, 0.6667, 0.1414], ["Si", 0.8333, 0.0, 0.1414], ["Si", 0.6667, 0.1667, 0.1414], ["Si", 0.8333, 0.5, 0.1414], ["Si", 0.0, 0.8333, 0.1414], ["Si", 0.0, 0.3333, 0.1414], ["C", 1.0, 0.5, 0.1531], ["C", 0.1667, 0.8333, 0.1531], ["C", 0.0, 0.0, 0.1531], ["C", 0.1667, 0.3333, 0.1531], ["C", 0.3333, 0.6667, 0.1531], ["C", 0.3333, 0.1667, 0.1531], ["C", 0.5, 0.5, 0.1531], ["C", 0.6667, 0.8333, 0.1531], ["C", 0.5, 1.0, 0.1531], ["C", 0.6667, 0.3333, 0.1531], ["C", 0.8333, 0.6667, 0.1531], ["C", 0.8333, 0.1667, 0.1531], ["Si", 1.0, 0.5, 0.1886], ["Si", 0.1667, 0.8333, 0.1886], ["Si", 0.0, 0.0, 0.1886], ["Si", 0.1667, 0.3333, 0.1886], ["Si", 0.3333, 0.6667, 0.1886], ["Si", 0.3333, 0.1667, 0.1886], ["Si", 0.5, 0.5, 0.1886], ["Si", 0.6667, 0.8333, 0.1886], ["Si", 0.5, 1.0, 0.1886], ["Si", 0.6667, 0.3333, 0.1886], ["Si", 0.8333, 0.6667, 0.1886], ["Si", 0.8333, 0.1667, 0.1886], ["C", 0.1667, 0.6667, 0.2004], ["C", 0.3333, 0.0, 0.2004], ["C", 0.1667, 0.1667, 0.2004], ["C", 0.3333, 0.5, 0.2004], ["C", 0.5, 0.8333, 0.2004], ["C", 0.5, 0.3333, 0.2004], ["C", 0.6667, 0.6667, 0.2004], ["C", 0.8333, 0.0, 0.2004], ["C", 0.6667, 0.1667, 0.2004], ["C", 0.8333, 0.5, 0.2004], ["C", 0.0, 0.8333, 0.2004], ["C", 0.0, 0.3333, 0.2004], ["H", 0.1667, 0.6667, 0.2204], ["H", 0.3333, 0.0, 0.2204], ["H", 0.1667, 0.1667, 0.2204], ["H", 0.3333, 0.5, 0.2204], ["H", 0.5, 0.8333, 0.2204], ["H", 0.5, 0.3333, 0.2204], ["H", 0.6667, 0.6667, 0.2204], ["H", 0.8333, 0.0, 0.2204], ["H", 0.6667, 0.1667, 0.2204], ["H", 0.8333, 0.5, 0.2204], ["H", 0.0, 0.8333, 0.2204], ["H", 0.0, 0.3333, 0.2204], ["Ba", 0.4467, 0.8742, 0.6223], ["O", 0.6046, 0.9871, 0.6701], ["O", 0.6785, 0.3403, 0.5453], ["O", 0.1279, 0.8304, 0.5443], ["Hf", 0.7993, 0.9888, 0.9411], ["N", 0.558, 0.5384, 0.8081], ["Hf", 0.3027, 0.5792, 0.7341], ["Ba", 0.8332, 0.612, 0.8127], ["O", 0.6381, 0.3144, 0.9691], ["O", 0.9947, 0.5094, 0.5449], ["O", 0.3446, 0.1656, 0.7966], ["O", 0.0289, 0.4265, 0.9178], ["Ba", 0.6496, 0.5201, 0.6984], ["N", 0.8279, 0.1668, 0.9668], ["Ba", 0.5999, 0.1194, 0.7159], ["N", 0.4302, 0.7005, 0.8428], ["Ba", 0.9892, 0.0987, 0.7609], ["O", 0.9899, 0.5173, 0.6109], ["O", 0.9958, 0.9968, 0.9683], ["N", 0.4156, 0.7716, 0.7156], ["Ba", 0.394, 0.1436, 0.8884], ["N", 0.1697, 0.8356, 0.9654], ["O", 0.263, 0.9094, 0.6028], ["Ba", 0.6019, 0.7709, 0.7921], ["Hf", 0.2119, 0.1874, 0.9417], ["N", 0.411, 0.3316, 0.8539], ["Ba", 0.5968, 0.5822, 0.6261], ["N", 0.4391, 0.3531, 0.5971], ["O", 0.4629, 0.2472, 0.6963], ["Ba", 0.952, 0.3003, 0.5757], ["O", 0.5945, 0.6916, 0.6715], ["Ba", 0.1723, 0.5297, 0.8035], ["O", 0.9946, 0.5848, 0.776], ["Ba", 0.6802, 0.8961, 0.8789], ["O", 0.9974, 0.4915, 0.9683], ["N", 0.1934, 0.355, 0.5511], ["Ba", 0.1346, 0.0357, 0.5757], ["O", 0.7208, 0.3752, 0.7421], ["Ba", 0.7571, 0.1567, 0.8227], ["O", 0.2327, 0.1045, 0.7416], ["Ba", 0.7946, 0.3343, 0.6445], ["O", 0.0078, 0.164, 0.9279], ["Hf", 0.9133, 0.4119, 0.7548], ["Hf", 0.3897, 0.4646, 0.5723], ["Ba", 0.2187, 0.6916, 0.9251], ["O", 0.8373, 0.5721, 0.6649], ["O", 0.9076, 0.1847, 0.622], ["Hf", 0.0442, 0.3105, 0.7062], ["O", 0.3626, 0.678, 0.9677], ["O", 0.0807, 0.1396, 0.6929], ["Ba", 0.4708, 0.3685, 0.7674], ["O", 0.8799, 0.1286, 0.8604], ["O", 0.716, 0.6756, 0.857], ["Ba", 0.1605, 0.9038, 0.7837], ["O", 0.828, 0.7568, 0.6008], ["O", 0.1713, 0.7558, 0.823], ["N", 0.1877, 0.3387, 0.9675], ["N", 0.8178, 0.8339, 0.9222], ["Ba", 0.8657, 0.0341, 0.6588], ["Ba", 0.0137, 0.7435, 0.6279], ["Ba", 0.0955, 0.2883, 0.8838], ["O", 0.2581, 0.833, 0.8802], ["Hf", 0.2721, 0.2052, 0.7098], ["O", 0.6719, 0.8455, 0.9695], ["O", 0.6821, 0.3378, 0.8176], ["Hf", 0.4724, 0.2353, 0.8266], ["O", 0.3335, 0.1695, 0.9699], ["Ba", 0.5535, 0.6057, 0.9444], ["O", 0.9398, 0.9487, 0.5433], ["Ba", 0.1656, 0.4379, 0.6337], ["Ba", 0.826, 0.6022, 0.5635], ["N", 0.4687, 0.0533, 0.8415], ["O", 0.7918, 0.1191, 0.5447], ["Ba", 0.2167, 0.6928, 0.5716], ["N", 0.2908, 0.3981, 0.7181], ["Hf", 0.3364, 0.8339, 0.8469], ["O", 0.9378, 0.2904, 0.7813], ["O", 0.6363, 0.9852, 0.9224], ["Ba", 0.0799, 0.6405, 0.6893], ["Ba", 0.4577, 0.0314, 0.9513], ["O", 0.3616, 0.5911, 0.7691], ["O", 0.3414, 0.156, 0.545], ["Ba", 0.5066, 0.1812, 0.5784], ["Hf", 0.5141, 0.5522, 0.8439], ["N", 0.1698, 0.0067, 0.9216], ["O", 0.9857, 0.6839, 0.9191], ["N", 0.9978, 0.3721, 0.6745], ["Hf", 0.4786, 0.7813, 0.6803], ["O", 0.3682, 0.3315, 0.9213], ["N", 0.5552, 0.5644, 0.5463], ["N", 0.4217, 0.8393, 0.5383], ["Ba", 0.7992, 0.4486, 0.9327], ["Ba", 0.6729, 0.8461, 0.5665], ["Hf", 0.0064, 0.8409, 0.9427], ["O", 0.8227, 0.6607, 0.9676], ["O", 0.3037, 0.7073, 0.658], ["O", 0.8885, 0.8727, 0.785], ["Hf", 0.0143, 0.326, 0.9504], ["Ba", 0.984, 0.8114, 0.881], ["N", 0.4241, 0.6398, 0.5947], ["O", 0.8673, 0.1947, 0.7269], ["N", 0.0856, 0.4962, 0.7286]]}, "definitions": "The barrier for holes is the channel's valence edge less the insulator's, and that for electrons is the insulator's conduction edge less the channel's. By our own rule, the glass's valence edge passes over one filled level for every 20 anions, which in oxides usually puts it 0.2 to 0.7 eV under the highest, and with nitrogen can put it further. Its conduction edge passes over up to as many empty levels that are spread over fewer than ten atoms.", "run_times": ["r²SCAN and HSE06 on the channel's crystal (8 atoms): 8 s on 16 vCPUs (Intel Xeon).", "melt, quench and vibrations of the glass with PET-MAD, 6 runs (92 atoms): 1,014 to 1,491 s each on 4 vCPUs (AMD EPYC, Intel Xeon).", "r²SCAN relaxation of the glass in the DFT code, 6 runs (92 atoms): 369 to 1,462 s each on 16 vCPUs (Intel Xeon).", "levels of the glass in the DFT code, once with HSE06 and twice with dielectric-dependent PBE0, 6 runs (92 atoms): 585 to 934 s each on 16 vCPUs (Intel Xeon).", "melt and quench of the insulator on the channel with PET-MAD, 10 runs (270 atoms): 1,152 to 1,790 s each on 16 vCPUs (AMD EPYC, Intel Xeon).", "r²SCAN relaxation of the stack in the DFT code, 10 runs (366 atoms): 453 to 1,149 s each on 16 vCPUs (Intel Xeon)."]}